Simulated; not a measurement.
{"material": "amorphous Dy₀.₆Ga₀.₄O₁.₅ on Si", "family": "amorphous insulators on silicon, germanium and other cubic channels", "design": {"channel": "Si", "host": "Dy", "guest": "Ga", "share": 0.4, "nitrogen": 0}, "what": "one periodic stack of amorphous Dy₀.₆Ga₀.₄O₁.₅ and Si(001), with two interfaces", "formula": "Dy29Ga19O88Si88", "method": "A stack is periodic, with two abrupt interfaces on Si(001), and has no native oxide, interlayer, hydrogen or fixed charge. The insulator has just enough extra anions to take the electrons of the faces' cut bonds. The insulator was melted and quenched between the faces by the learned potential PET-MAD, with every mass set to 25 u, under restraints that keep the channel whole, its back bonds free of anions, the anions apart and the film unpolarised. Then r²SCAN relaxed it for up to about eight steps at one k-point, with the channel's inner planes held, and lined up the two sides by the potentials at their atoms. The insulator's edges are medians over 6 cells of the glass alone, which PET-MAD quenched and r²SCAN relaxed. They are from PBE0 with 1/ε∞ of exact exchange, in one snapshot of PET-MAD's zero-point and 300 K vibrations. The channel's edges are HSE06's at r²SCAN's lattice, with the valence edge raised as spin–orbit coupling raises r²SCAN's. The code is our DFT code, but for the channel's lattice and spin–orbit shift and the glass's ε∞, which are VASP's.", "check_against_measurements": {"summary": "This method failed its check, against internal photoemission from one group on 12 channels and photoemission from seven groups on silicon. Between channels, a change in the insulator's conduction edge over the channel's valence edge was 0.68 eV off (root mean square), where 0.5 was allowed and predicting no change gives 0.70. A change of insulator was 0.69 eV off for electrons, against 0.64, and 0.87 for holes, against 0.92. Without silica, both were about twice as far off as predicting no change. Against internal photoemission, the conduction edges of insulators other than silica lay 0.5 eV too low on silicon, on average, and 0.5 eV too high on germanium. Barriers for holes were 0.7 eV too high on average, and Al₂O₃'s and HfO₂'s on silicon 0.9 to 2.3 eV too high. Nine of the alloy channels weren't compared, SiGe among them. The channel's gap, which the barrier for electrons subtracts, is unchecked, as are the density, the permittivity and the bonds.", "properties": {}}, "known_limit": "Where our DFT code holds a lanthanide's 4f shell in the core, it uses pslibrary's PAW files with an added f projector. That projector was set by agreement with VASP, so a repeat in VASP isn't wholly independent.", "caveats": ["The potential feels no long-range field, and it sets where the ions near the interface end up, and so the interface's dipole. Melting eight pairs again in r²SCAN moved their mean barriers by up to 0.7 eV, and the standard errors leave that out.", "A stack has a gap if r²SCAN gives it over 0.3 eV at its one k-point. The others are averaged in, and the mean is unsound if they are the majority.", "The learned potential treated Dy as Y. DFT has Dy with its 4f shell in the core, so the edges leave out any 4f levels.", "By our own rule, a cell is partly crystallised if its cations' strongest Bragg peak is over half a perfect crystal's. Glassy ones have 0.15 to 0.4 of it, and some lie between.", "The hybrid's gaps of these glasses can miss those of real films by about 2 eV either way. Silica's is 9.9 eV against a measured 8.9 (Afanas'ev and Stesmans, 2000)."], "against_photoemission": "This very pair wasn't compared. This design may miss by another amount.", "this_stack": {"electron_barrier_ev": 1.587, "hole_barrier_ev": 2.628, "r2scan_gap_at_one_k_point_ev": 1.161}, "mean_of_all_stacks": {"electron_barrier_ev": 1.11, "hole_barrier_ev": 3.107, "percent_with_a_gap": 90.0}, "partly_crystallised": false, "strongest_bragg_peak_of_the_cations": 0.2, "mean_atom_of_the_channel_faces": {"bonds_to_insulator_anions": 2.0, "bonds_to_insulator_cations": 0.0, "bonds_along_the_face": 0.0, "share_with_under_four_bonds": 0.0}, "largest_force_left_ev_angstrom": 0.073, "quench_ps": 14.7, "structure_from_learned_potential": {"lattice_angstrom": [[10.88, 0.0, 0.0], [0.0, 10.88, 0.0], [0.0, 0.0, 31.291]], "sites_fractional": [["Si", 0.9842, 0.9856, 0.4352], ["Si", 0.2815, 0.2634, 0.4337], ["Si", 0.033, 0.5099, 0.4395], ["Si", 0.2317, 0.7248, 0.4352], ["Si", 0.5257, 0.0262, 0.4357], ["Si", 0.7258, 0.2493, 0.4336], ["Si", 0.4776, 0.483, 0.4342], ["Si", 0.7797, 0.7659, 0.439], ["Si", 0.1331, 0.3723, 0.3928], ["Si", 0.3809, 0.1211, 0.3901], ["Si", 0.1263, 0.8737, 0.3934], ["Si", 0.3705, 0.6221, 0.3904], ["Si", 0.6213, 0.3827, 0.389], ["Si", 0.8736, 0.1311, 0.3941], ["Si", 0.6306, 0.8724, 0.3957], ["Si", 0.8842, 0.62, 0.3954], ["Si", 0.0011, 0.2518, 0.3496], ["Si", 0.2498, 0.9981, 0.3487], ["Si", 0.0002, 0.7492, 0.349], ["Si", 0.2489, 0.4982, 0.3468], ["Si", 0.501, 0.2509, 0.3466], ["Si", 0.7507, 0.0008, 0.3494], ["Si", 0.501, 0.7518, 0.35], ["Si", 0.7546, 0.5047, 0.3488], ["Si", 0.125, 0.125, 0.3042], ["Si", 0.375, 0.375, 0.3042], ["Si", 0.125, 0.625, 0.3042], ["Si", 0.375, 0.875, 0.3042], ["Si", 0.625, 0.125, 0.3042], ["Si", 0.875, 0.375, 0.3042], ["Si", 0.625, 0.625, 0.3042], ["Si", 0.875, 0.875, 0.3042], ["Si", 0.0, 0.0, 0.2608], ["Si", 0.25, 0.25, 0.2608], ["Si", 0.0, 0.5, 0.2608], ["Si", 0.25, 0.75, 0.2608], ["Si", 0.5, 0.0, 0.2608], ["Si", 0.75, 0.25, 0.2608], ["Si", 0.5, 0.5, 0.2608], ["Si", 0.75, 0.75, 0.2608], ["Si", 0.125, 0.375, 0.2173], ["Si", 0.375, 0.125, 0.2173], ["Si", 0.125, 0.875, 0.2173], ["Si", 0.375, 0.625, 0.2173], ["Si", 0.625, 0.375, 0.2173], ["Si", 0.875, 0.125, 0.2173], ["Si", 0.625, 0.875, 0.2173], ["Si", 0.875, 0.625, 0.2173], ["Si", 0.0, 0.25, 0.1738], ["Si", 0.25, 0.0, 0.1738], ["Si", 0.0, 0.75, 0.1738], ["Si", 0.25, 0.5, 0.1738], ["Si", 0.5, 0.25, 0.1738], ["Si", 0.75, 0.0, 0.1738], ["Si", 0.5, 0.75, 0.1738], ["Si", 0.75, 0.5, 0.1738], ["Si", 0.125, 0.125, 0.1304], ["Si", 0.375, 0.375, 0.1304], ["Si", 0.125, 0.625, 0.1304], ["Si", 0.375, 0.875, 0.1304], ["Si", 0.625, 0.125, 0.1304], ["Si", 0.875, 0.375, 0.1304], ["Si", 0.625, 0.625, 0.1304], ["Si", 0.875, 0.875, 0.1304], ["Si", 0.999, 0.0007, 0.0882], ["Si", 0.2512, 0.2493, 0.0855], ["Si", 0.005, 0.4959, 0.0848], ["Si", 0.2523, 0.7471, 0.0852], ["Si", 0.4983, 0.0026, 0.0861], ["Si", 0.7498, 0.2505, 0.0832], ["Si", 0.5058, 0.4947, 0.0844], ["Si", 0.7577, 0.7444, 0.0898], ["Si", 0.1267, 0.3679, 0.0389], ["Si", 0.3777, 0.1297, 0.0397], ["Si", 0.1252, 0.8813, 0.0446], ["Si", 0.3782, 0.6179, 0.0407], ["Si", 0.6352, 0.3806, 0.0349], ["Si", 0.8756, 0.1157, 0.0418], ["Si", 0.6336, 0.8713, 0.0499], ["Si", 0.8833, 0.6292, 0.0438], ["Si", 0.0113, 0.2231, 0.9967], ["Si", 0.2262, 0.0206, 0.9993], ["Si", 0.9873, 0.7755, 0.0003], ["Si", 0.273, 0.4704, 0.9945], ["Si", 0.4881, 0.2687, 0.9927], ["Si", 0.7653, 0.9648, 0.001], ["Si", 0.5325, 0.7374, 0.0055], ["Si", 0.7484, 0.5421, 0.9933], ["Ga", 0.7373, 0.505, 0.7374], ["Dy", 0.5942, 0.7865, 0.5968], ["O", 0.4466, 0.6658, 0.8183], ["O", 0.2535, 0.9723, 0.5429], ["O", 0.3054, 0.7713, 0.4772], ["O", 0.7813, 0.8536, 0.5842], ["Dy", 0.8923, 0.4654, 0.629], ["Dy", 0.3882, 0.0999, 0.6285], ["O", 0.9641, 0.9067, 0.6648], ["O", 0.469, 0.8233, 0.9699], ["O", 0.9908, 0.0089, 0.5746], ["O", 0.5629, 0.6986, 0.6586], ["O", 0.9766, 0.3082, 0.6719], ["O", 0.5211, 0.5425, 0.4789], ["Dy", 0.8848, 0.6979, 0.9087], ["O", 0.049, 0.7349, 0.9556], ["Dy", 0.7046, 0.5321, 0.5164], ["Ga", 0.9068, 0.9903, 0.8428], ["O", 0.3279, 0.0441, 0.8783], ["O", 0.3513, 0.6437, 0.7382], ["O", 0.25, 0.5026, 0.8419], ["Dy", 0.3681, 0.4257, 0.8936], ["Dy", 0.2235, 0.811, 0.593], ["O", 0.6246, 0.0724, 0.8735], ["O", 0.5128, 0.4152, 0.843], ["O", 0.0599, 0.6295, 0.7229], ["O", 0.582, 0.5461, 0.7489], ["O", 0.2206, 0.7839, 0.8836], ["O", 0.1963, 0.0171, 0.6354], ["O", 0.0414, 0.7714, 0.5604], ["O", 0.6141, 0.3597, 0.5456], ["O", 0.7787, 0.3473, 0.8867], ["O", 0.4255, 0.3791, 0.7276], ["O", 0.9388, 0.2682, 0.9548], ["Dy", 0.4089, 0.4909, 0.7881], ["O", 0.2289, 0.5269, 0.9489], ["Dy", 0.2462, 0.3101, 0.7082], ["O", 0.8518, 0.2565, 0.6016], ["O", 0.4728, 0.8378, 0.8857], ["O", 0.1211, 0.1219, 0.979], ["Dy", 0.07, 0.5588, 0.5448], ["O", 0.8679, 0.4812, 0.5556], ["Dy", 0.8895, 0.2855, 0.5313], ["O", 0.0997, 0.2172, 0.5483], ["Ga", 0.4346, 0.7781, 0.7744], ["O", 0.768, 0.3403, 0.7484], ["O", 0.2393, 0.6171, 0.5846], ["Ga", 0.0978, 0.8731, 0.7828], ["Dy", 0.8451, 0.0091, 0.7274], ["O", 0.8755, 0.884, 0.4492], ["O", 0.7868, 0.0095, 0.8002], ["O", 0.584, 0.1643, 0.6], ["O", 0.2644, 0.5053, 0.6741], ["O", 0.5119, 0.9359, 0.6388], ["Dy", 0.1388, 0.0746, 0.9008], ["O", 0.8073, 0.5395, 0.6876], ["O", 0.995, 0.45, 0.4846], ["Dy", 0.8965, 0.7193, 0.6982], ["Dy", 0.0571, 0.1912, 0.6208], ["Dy", 0.763, 0.781, 0.8003], ["O", 0.7519, 0.724, 0.4875], ["O", 0.6341, 0.6409, 0.9856], ["Dy", 0.7155, 0.4458, 0.8344], ["O", 0.7617, 0.326, 0.4761], ["O", 0.5453, 0.1216, 0.7755], ["Ga", 0.5282, 0.3397, 0.5962], ["Ga", 0.2399, 0.451, 0.6174], ["O", 0.3919, 0.2188, 0.5599], ["Dy", 0.4785, 0.5322, 0.6818], ["Dy", 0.5838, 0.1714, 0.526], ["Ga", 0.1095, 0.0501, 0.5341], ["O", 0.8719, 0.8312, 0.8576], ["O", 0.9374, 0.8465, 0.7595], ["Dy", 0.9815, 0.3846, 0.8938], ["O", 0.9661, 0.1519, 0.7508], ["Ga", 0.1669, 0.6478, 0.8547], ["O", 0.3117, 0.8852, 0.799], ["Dy", 0.58, 0.2403, 0.7209], ["Ga", 0.9369, 0.824, 0.6072], ["Ga", 0.5685, 0.8498, 0.6878], ["Ga", 0.9305, 0.3022, 0.7278], ["Dy", 0.3567, 0.045, 0.7546], ["O", 0.2497, 0.4466, 0.5274], ["O", 0.1275, 0.6258, 0.4537], ["O", 0.4052, 0.1494, 0.6949], ["O", 0.3868, 0.3665, 0.4456], ["Ga", 0.3693, 0.8911, 0.5112], ["O", 0.6917, 0.0135, 0.9597], ["O", 0.4151, 0.4612, 0.6067], ["O", 0.6186, 0.1442, 0.4492], ["O", 0.0149, 0.5854, 0.8745], ["Ga", 0.5318, 0.6836, 0.8692], ["O", 0.7293, 0.1329, 0.6857], ["Dy", 0.4936, 0.0036, 0.9251], ["O", 0.2561, 0.2109, 0.7706], ["O", 0.484, 0.993, 0.4859], ["Ga", 0.7185, 0.2081, 0.6339], ["O", 0.4507, 0.8774, 0.7271], ["O", 0.2413, 0.2737, 0.6365], ["O", 0.0218, 0.025, 0.484], ["O", 0.8251, 0.5901, 0.78], ["O", 0.5341, 0.2083, 0.9482], ["O", 0.2067, 0.7743, 0.6625], ["O", 0.5949, 0.614, 0.5632], ["O", 0.1192, 0.7142, 0.8036], ["Ga", 0.3346, 0.8889, 0.8558], ["O", 0.2435, 0.1994, 0.4783], ["Ga", 0.1336, 0.9208, 0.6792], ["Dy", 0.0861, 0.225, 0.8038], ["O", 0.0736, 0.0032, 0.8252], ["Dy", 0.4048, 0.578, 0.5432], ["O", 0.9236, 0.0891, 0.8895], ["O", 0.1686, 0.9509, 0.7347], ["O", 0.3795, 0.3697, 0.9764], ["O", 0.9312, 0.6692, 0.6313], ["O", 0.9525, 0.3777, 0.8251], ["Dy", 0.7538, 0.1721, 0.9162], ["Dy", 0.857, 0.9305, 0.5261], ["Dy", 0.3003, 0.7298, 0.9437], ["O", 0.1403, 0.2577, 0.8785], ["O", 0.6138, 0.3529, 0.6511], ["O", 0.8258, 0.5382, 0.9493], ["O", 0.5807, 0.8631, 0.804], ["O", 0.7725, 0.1066, 0.5246], ["O", 0.723, 0.8431, 0.7143], ["O", 0.0766, 0.4299, 0.6], ["O", 0.269, 0.9569, 0.9548], ["Dy", 0.0208, 0.54, 0.7867], ["O", 0.4158, 0.7945, 0.5571], ["O", 0.8673, 0.861, 0.9832], ["Ga", 0.2579, 0.2817, 0.5304], ["Ga", 0.6196, 0.0272, 0.8168], ["Ga", 0.2137, 0.6487, 0.7026], ["O", 0.078, 0.3774, 0.7498], ["O", 0.4349, 0.6019, 0.9094], ["O", 0.6963, 0.6407, 0.8607]]}, "structure_after_r2scan": {"lattice_angstrom": [[10.88, 0.0, 0.0], [0.0, 10.88, 0.0], [0.0, 0.0, 31.291]], "sites_fractional": [["Si", 0.976, 0.9831, 0.4319], ["Si", 0.2721, 0.2608, 0.4316], ["Si", 0.0195, 0.526, 0.4371], ["Si", 0.2313, 0.7275, 0.4339], ["Si", 0.5181, 0.0253, 0.4338], ["Si", 0.7234, 0.2438, 0.4337], ["Si", 0.4727, 0.4753, 0.4345], ["Si", 0.7754, 0.7649, 0.4379], ["Si", 0.1236, 0.3766, 0.3942], ["Si", 0.3752, 0.1211, 0.3885], ["Si", 0.1255, 0.8757, 0.3924], ["Si", 0.37, 0.6196, 0.391], ["Si", 0.6213, 0.3814, 0.3897], ["Si", 0.8683, 0.129, 0.3922], ["Si", 0.6262, 0.8715, 0.3957], ["Si", 0.8781, 0.6268, 0.3919], ["Si", 0.9995, 0.2515, 0.3493], ["Si", 0.2479, 0.9974, 0.3472], ["Si", 0.001, 0.7508, 0.3475], ["Si", 0.2463, 0.4966, 0.3473], ["Si", 0.5006, 0.2508, 0.3465], ["Si", 0.7467, 0.9982, 0.3486], ["Si", 0.4993, 0.7493, 0.3497], ["Si", 0.7519, 0.5033, 0.3479], ["Si", 0.125, 0.125, 0.3042], ["Si", 0.375, 0.375, 0.3042], ["Si", 0.125, 0.625, 0.3042], ["Si", 0.375, 0.875, 0.3042], ["Si", 0.625, 0.125, 0.3042], ["Si", 0.875, 0.375, 0.3042], ["Si", 0.625, 0.625, 0.3042], ["Si", 0.875, 0.875, 0.3042], ["Si", 0.0, 0.0, 0.2608], ["Si", 0.25, 0.25, 0.2608], ["Si", 0.0, 0.5, 0.2608], ["Si", 0.25, 0.75, 0.2608], ["Si", 0.5, 0.0, 0.2608], ["Si", 0.75, 0.25, 0.2608], ["Si", 0.5, 0.5, 0.2608], ["Si", 0.75, 0.75, 0.2608], ["Si", 0.125, 0.375, 0.2173], ["Si", 0.375, 0.125, 0.2173], ["Si", 0.125, 0.875, 0.2173], ["Si", 0.375, 0.625, 0.2173], ["Si", 0.625, 0.375, 0.2173], ["Si", 0.875, 0.125, 0.2173], ["Si", 0.625, 0.875, 0.2173], ["Si", 0.875, 0.625, 0.2173], ["Si", 0.0, 0.25, 0.1738], ["Si", 0.25, 0.0, 0.1738], ["Si", 0.0, 0.75, 0.1738], ["Si", 0.25, 0.5, 0.1738], ["Si", 0.5, 0.25, 0.1738], ["Si", 0.75, 0.0, 0.1738], ["Si", 0.5, 0.75, 0.1738], ["Si", 0.75, 0.5, 0.1738], ["Si", 0.125, 0.125, 0.1304], ["Si", 0.375, 0.375, 0.1304], ["Si", 0.125, 0.625, 0.1304], ["Si", 0.375, 0.875, 0.1304], ["Si", 0.625, 0.125, 0.1304], ["Si", 0.875, 0.375, 0.1304], ["Si", 0.625, 0.625, 0.1304], ["Si", 0.875, 0.875, 0.1304], ["Si", 0.9974, 0.0017, 0.0889], ["Si", 0.2495, 0.2503, 0.0863], ["Si", 0.0032, 0.4975, 0.0858], ["Si", 0.253, 0.7467, 0.0859], ["Si", 0.498, 0.0026, 0.0864], ["Si", 0.748, 0.2511, 0.0839], ["Si", 0.5053, 0.496, 0.0852], ["Si", 0.7551, 0.7463, 0.0898], ["Si", 0.1236, 0.3698, 0.0403], ["Si", 0.3773, 0.1313, 0.0411], ["Si", 0.1259, 0.8818, 0.0465], ["Si", 0.3774, 0.6178, 0.0414], ["Si", 0.6327, 0.3818, 0.0361], ["Si", 0.8699, 0.114, 0.0428], ["Si", 0.6279, 0.8693, 0.0491], ["Si", 0.8809, 0.6294, 0.0447], ["Si", 0.006, 0.2249, 0.0001], ["Si", 0.2251, 0.0237, 0.0022], ["Si", 0.9874, 0.7768, 0.0033], ["Si", 0.2716, 0.4709, 0.9968], ["Si", 0.4848, 0.271, 0.9948], ["Si", 0.7624, 0.9614, 0.0013], ["Si", 0.5274, 0.7355, 0.0038], ["Si", 0.7447, 0.5414, 0.9952], ["Ga", 0.7394, 0.4813, 0.7415], ["Dy", 0.5846, 0.7844, 0.5942], ["O", 0.5136, 0.6668, 0.8111], ["O", 0.2359, 0.9827, 0.5393], ["O", 0.3021, 0.7675, 0.4778], ["O", 0.7729, 0.8525, 0.5825], ["Dy", 0.8887, 0.4542, 0.6304], ["Dy", 0.3792, 0.1019, 0.634], ["O", 0.9628, 0.8841, 0.6594], ["O", 0.4611, 0.8178, 0.9674], ["O", 0.9788, 0.0673, 0.5621], ["O", 0.5411, 0.6913, 0.6557], ["O", 0.9956, 0.3021, 0.6682], ["O", 0.5157, 0.5281, 0.4803], ["Dy", 0.8734, 0.7033, 0.9163], ["O", 0.0506, 0.7362, 0.9585], ["Dy", 0.7054, 0.5243, 0.5161], ["Ga", 0.8996, 0.9932, 0.8488], ["O", 0.3185, 0.0543, 0.8797], ["O", 0.3539, 0.6533, 0.74], ["O", 0.2325, 0.5282, 0.8367], ["Dy", 0.3266, 0.432, 0.8929], ["Dy", 0.2123, 0.8223, 0.5921], ["O", 0.6171, 0.0818, 0.8778], ["O", 0.4844, 0.4214, 0.847], ["O", 0.0577, 0.6404, 0.726], ["O", 0.5744, 0.4808, 0.7443], ["O", 0.2106, 0.794, 0.884], ["O", 0.1817, 0.0237, 0.636], ["O", 0.0246, 0.7905, 0.5613], ["O", 0.63, 0.3511, 0.5496], ["O", 0.7758, 0.3466, 0.8873], ["O", 0.3784, 0.3836, 0.7324], ["O", 0.9327, 0.2674, 0.9578], ["Dy", 0.3976, 0.5033, 0.7878], ["O", 0.2216, 0.5327, 0.9529], ["Dy", 0.2152, 0.3062, 0.7071], ["O", 0.8224, 0.2537, 0.6101], ["O", 0.4757, 0.8523, 0.8806], ["O", 0.1177, 0.1248, 0.9835], ["Dy", 0.052, 0.5586, 0.5439], ["O", 0.8625, 0.4691, 0.5588], ["Dy", 0.8565, 0.2599, 0.541], ["O", 0.1036, 0.2487, 0.5449], ["Ga", 0.4507, 0.7882, 0.7737], ["O", 0.7636, 0.3138, 0.7437], ["O", 0.2234, 0.6283, 0.5824], ["Ga", 0.0535, 0.8682, 0.7789], ["Dy", 0.7707, 0.0078, 0.7379], ["O", 0.8726, 0.8811, 0.4502], ["O", 0.7901, 0.062, 0.8097], ["O", 0.5528, 0.1663, 0.5991], ["O", 0.2538, 0.5131, 0.674], ["O", 0.4882, 0.9305, 0.6352], ["Dy", 0.1432, 0.1056, 0.9085], ["O", 0.816, 0.529, 0.6941], ["O", 0.9627, 0.4875, 0.4823], ["Dy", 0.8829, 0.7204, 0.698], ["Dy", 0.0677, 0.1945, 0.6149], ["Dy", 0.7509, 0.7577, 0.8111], ["O", 0.7448, 0.7113, 0.4844], ["O", 0.6338, 0.6426, 0.984], ["Dy", 0.6802, 0.4554, 0.8441], ["O", 0.754, 0.3096, 0.4788], ["O", 0.5299, 0.1312, 0.7795], ["Ga", 0.5062, 0.3434, 0.5914], ["Ga", 0.2328, 0.4663, 0.6169], ["O", 0.3903, 0.2579, 0.5503], ["Dy", 0.465, 0.5213, 0.679], ["Dy", 0.5676, 0.1769, 0.5221], ["Ga", 0.1143, 0.0893, 0.5223], ["O", 0.8501, 0.8391, 0.8645], ["O", 0.8881, 0.8421, 0.7623], ["Dy", 0.9776, 0.3928, 0.8989], ["O", 0.9396, 0.1207, 0.7365], ["Ga", 0.1415, 0.6655, 0.8549], ["O", 0.328, 0.8784, 0.8012], ["Dy", 0.552, 0.2608, 0.7257], ["Ga", 0.9177, 0.8038, 0.6078], ["Ga", 0.5491, 0.8463, 0.6826], ["Ga", 0.9124, 0.2776, 0.7174], ["Dy", 0.3397, 0.044, 0.7571], ["O", 0.2314, 0.4754, 0.5175], ["O", 0.1201, 0.636, 0.4493], ["O", 0.3841, 0.1517, 0.6992], ["O", 0.3824, 0.3571, 0.4457], ["Ga", 0.3548, 0.8988, 0.5098], ["O", 0.6907, 0.0063, 0.959], ["O", 0.4032, 0.4755, 0.6022], ["O", 0.6118, 0.1415, 0.4471], ["O", 0.0016, 0.5929, 0.8804], ["Ga", 0.5182, 0.69, 0.8723], ["O", 0.679, 0.1294, 0.6887], ["Dy", 0.4897, 0.0058, 0.9274], ["O", 0.2145, 0.1931, 0.7679], ["O", 0.4699, 0.9972, 0.4835], ["Ga", 0.6802, 0.2054, 0.637], ["O", 0.4501, 0.8879, 0.7265], ["O", 0.247, 0.2781, 0.6346], ["O", 0.0153, 0.0359, 0.4785], ["O", 0.8032, 0.5594, 0.7909], ["O", 0.5379, 0.205, 0.9524], ["O", 0.2103, 0.7803, 0.662], ["O", 0.5846, 0.6166, 0.559], ["O", 0.0709, 0.7192, 0.8063], ["Ga", 0.3239, 0.9001, 0.8576], ["O", 0.2302, 0.2003, 0.4772], ["Ga", 0.1205, 0.9187, 0.6787], ["Dy", 0.0369, 0.1962, 0.7941], ["O", 0.0517, 0.9958, 0.8207], ["Dy", 0.3912, 0.5961, 0.5385], ["O", 0.9357, 0.0981, 0.8929], ["O", 0.1522, 0.9324, 0.7358], ["O", 0.3769, 0.3712, 0.9779], ["O", 0.9078, 0.653, 0.6309], ["O", 0.9853, 0.3618, 0.8313], ["Dy", 0.7542, 0.1744, 0.9194], ["Dy", 0.8637, 0.9365, 0.5275], ["Dy", 0.2775, 0.735, 0.946], ["O", 0.1659, 0.2967, 0.9009], ["O", 0.575, 0.3513, 0.6527], ["O", 0.8252, 0.5313, 0.9518], ["O", 0.6121, 0.8898, 0.7951], ["O", 0.7434, 0.0921, 0.5282], ["O", 0.7109, 0.8417, 0.7009], ["O", 0.073, 0.4352, 0.6004], ["O", 0.2669, 0.9662, 0.9563], ["Dy", 0.0124, 0.5215, 0.7885], ["O", 0.4032, 0.804, 0.5561], ["O", 0.8664, 0.8582, 0.984], ["Ga", 0.2517, 0.3136, 0.5239], ["Ga", 0.6187, 0.0474, 0.8209], ["Ga", 0.2117, 0.6591, 0.7039], ["O", 0.0407, 0.3623, 0.7474], ["O", 0.404, 0.6163, 0.9063], ["O", 0.6862, 0.6424, 0.8732]]}, "definitions": "The barrier for holes is the channel's valence edge less the insulator's, and that for electrons is the insulator's conduction edge less the channel's. By our own rule, the glass's valence edge passes over one filled level for every 20 anions, which in oxides usually puts it 0.2 to 0.7 eV under the highest, and with nitrogen can put it further. Its conduction edge passes over up to as many empty levels that are spread over fewer than ten atoms.", "run_times": ["r²SCAN and HSE06 on the channel's crystal in our DFT code (8 atoms): 26 s on 16 vCPUs (Intel Xeon).", "melt, quench and vibrations of the glass with PET-MAD, 6 runs (105 atoms): 1,174 to 2,427 s each on 4 vCPUs (AMD EPYC, Intel Xeon).", "r²SCAN relaxation of the glass in our DFT code, 6 runs (105 atoms): 135 to 325 s each on 16 vCPUs (AMD EPYC, Intel Xeon).", "levels of the glass in our DFT code, once with HSE06 and twice with dielectric-dependent PBE0, 6 runs (105 atoms): 336 to 485 s each on 16 vCPUs (AMD EPYC, Intel Xeon).", "melt and quench of the insulator on the channel with PET-MAD, 10 runs (224 atoms): 1,111 to 2,996 s each on 16 vCPUs (AMD EPYC).", "r²SCAN relaxation of the stack in our DFT code, 10 runs (224 atoms): 106 to 343 s each on 16 vCPUs (AMD EPYC, Intel Xeon)."]}